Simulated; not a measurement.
{"formula": "RbLiTeS3", "space_group": "Cmcm", "property": "relaxed structure and formation energy", "method": {"name": "r²SCAN+rVV10", "program": "dft"}, "notes": ["A learned potential took the relaxation's first steps, and DFT finished it. No distortion of lower symmetry was looked for, except any that an order of spins or orbitals brings, so the crystal may be unstable against one.", "The values with spin–orbit coupling rest on a further run, with no atom moved. All the others leave it out.", "The hull is built from a list of measured and predicted phases of these elements, in the same method. Most of those were relaxed by a learned potential and then loosely by DFT, which in a few left the potential's cell as it was.", "A label such as S1 counts that element's sites, in the structure's order.", "The formation energy is relative to bcc Rb, bcc Li, trigonal Te and orthorhombic S₈.", "Our list of phases has no other structure of this formula, so none was compared."], "caution": "Some of these results are doubtful; see the notes after them.", "values": {"formation_energy_eV_per_atom": -0.79, "energy_above_hull_meV_per_atom": 55, "cohesive_energy_eV_per_atom": 3.15, "band_gap_eV": 0.13, "gap_is_direct": false, "least_direct_gap_eV": 0.4, "density_g_per_cm3": 3.63, "volume_Å3_per_atom": 24.08, "magnetic_order": "none", "formation_energy_with_spin_orbit_eV_per_atom": -0.783, "band_gap_with_spin_orbit_eV": 0.09, "least_direct_gap_with_spin_orbit_eV": 0.36, "dimensions_of_bonding": 3, "is_polar": false, "nearest_neighbours_Å": {"Li–S": 2.38, "Te–S": 2.68, "Rb–S": 3.31}, "neighbours": {"Rb": "8 S (2 at 3.31, 2 at 3.46 and 4 at 3.48 Å)", "Li": "4 S (2 at 2.38 and 2 at 2.40 Å) [LiS₄ tetrahedron, angles 106 to 121°]", "Te": "6 S (2 at 2.68 and 4 at 2.69 Å) [TeS₆ octahedron, angles 86 to 94°]", "S1": "2 Li at 2.38 Å (111° apart), 2 Te at 2.68 Å and 2 Rb at 3.31 Å", "S2": "1 Li at 2.40 Å, 2 Te at 2.69 Å and 3 Rb (1 at 3.46 and 2 at 3.48 Å)"}, "shortest_distances_of_other_pairs_Å": {"Rb–Li": 3.71, "Rb–Rb": 3.93, "Li–Li": 3.93}, "lowest_mixture_of_other_formulas": [{"formula": "Li2TeS3", "space_group": "P2_1/c", "share_of_atoms": 0.5, "formation_energy_eV_per_atom": -0.808, "structure_is_from": "the Materials Project"}, {"formula": "Rb2TeS3", "space_group": "P2_1/c", "share_of_atoms": 0.5, "formation_energy_eV_per_atom": -0.882, "structure_is_by_analogy": true}], "energy_above_that_mixture_meV_per_atom": 55}, "structure": {"cell": {"a": 3.93, "b": 14.301, "c": 10.282}, "sites": [["Rb", "4c", 0, 0.2614, 0.25], ["Li", "4c", 0, 0.5417, 0.25], ["Te", "4a", 0, 0, 0], ["S", "4c", 0, 0.9475, 0.25], ["S", "8f", 0, 0.3762, 0.5465]], "relaxed_in": "r²SCAN+rVV10", "before_relaxation": {"source": "a calculated one from the Alexandria database", "space_group": "Cmcm", "cell": {"a": 3.99, "b": 14.785, "c": 10.355}, "sites": [["Rb", "4c", 0, 0.2627, 0.25], ["Li", "4c", 0, 0.5375, 0.25], ["Te", "4a", 0, 0, 0], ["S", "4c", 0, 0.9459, 0.25], ["S", "8f", 0, 0.3809, 0.5478]]}}, "notes_on_the_results": {"notes": ["With a gap as narrow as this crystal's, r²SCAN+rVV10 can put the wrong valley lowest, as it does in Ge.", "Through its 4 S, Li shares edges with 4 Te, and corners with 2 Li (Li–S–Li 111°). Through its 6 S, Te shares edges with 4 Li and 2 Te, and corners with 2 Te (Te–S–Te 147°). That count leaves out Rb.", "No moments survive from a start with parallel spins.", "The band gap is indirect, from a point near k = (0.24, 0, 0) to a point near k = (0.48, 0, 0). The least direct gap lies at a point near k = (0.3, 0, 0). Here k is in the reciprocal axes of the conventional cell.", "Spin–orbit coupling changes the gap by at most a third, and on average narrows the direct gaps by under a third of the least one, so the bands are taken not to be inverted by it.", "In r²SCAN+rVV10, a gap as narrow as this crystal's is often half the real one, or less."], "on_the_method": {"known_error": "On compounds with a large volume per atom in our tests, it missed measured formation enthalpies by 0.06 eV per atom and volumes by 1.7% on average. Its competing phases and elements may have used any of our builds. Put on one zero, their energies agreed within 0.13 meV per atom in nine of ten, but about one magnetic run in fifty ended in another state."}}, "run_times": {"relaxation_and_ground_state": ["The learned potential PET-MAD, first guess at the structure, which DFT may not use (12 atoms): 15 s on 4 vCPUs (AMD EPYC).", "r²SCAN+rVV10 single point, 5 runs (12 atoms): from 13 s (40 k-points, light settings) to 32 s (48 k-points, spin-polarised) on 4 vCPUs (Intel Xeon), summing to 1.9 min.", "r²SCAN+rVV10 relaxation (12 atoms, 81 k-points, 6 steps): 10 s on 16 vCPUs (Intel Xeon).", "r²SCAN+rVV10 single point with band energies, 2 runs (12 atoms, 96 k-points): 6 s (bands at 27 k-points) and 16 s (bands at 100 k-points) on 16 vCPUs (Intel Xeon).", "r²SCAN+rVV10 single point with band energies (12 atoms, 96 k-points, bands at 7 k-points): 27 s on 4 vCPUs (Intel Xeon).", "r²SCAN+rVV10+SOC single point with band energies, 2 runs (12 atoms, 40 k-points): 12 s (bands at 14 k-points) and 26 s (with a search for the band edges over many further k-points) on 16 vCPUs (Intel Xeon).", "Together these used 29 vCPU-minutes."]}}